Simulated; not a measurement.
{"formula": "Ca2ZnSi3", "space_group": "Imm2", "property": "Bader charges", "method": {"name": "r²SCAN, with Bader's analysis of the density", "program": "our DFT code", "known_error": "In our tests on over 100 crystals, our DFT code's and VASP's mean charges of an element differed by 0.01 e in the median, and by about 0.3 e at most, in perchlorates, where our DFT code's match a calculation with all the electrons."}, "notes": ["A Bader charge is not an oxidation state: in a salt it's usually smaller, and in an alloy it also counts how the atoms share the space.", "Our own script averages the atoms' charges, and gives any maximum of the density on a bond between two like atoms of a non-metal or metalloid to those atoms.", "Electrons between the atoms, as in an electride, count as an atom's unless the density has a maximum there."], "caution": "The crystal's structure or ground state is in some doubt; see the notes after the results.", "values": {"mean_charges_e": {"Ca": 1.37, "Zn": -0.38, "Si": -0.79}, "mean_basin_volumes_Å3": {"Ca": 13.9, "Zn": 20.7, "Si": 24.7}}, "structure": {"cell": {"a": 4.118, "b": 4.216, "c": 14.124}, "sites": [["Ca", "2a", 0, 0, 0], ["Ca", "2b", 0, 0.5, 0.2555], ["Zn", "2a", 0, 0, 0.5884], ["Si", "2a", 0, 0, 0.4199], ["Si", "2b", 0, 0.5, 0.6689], ["Si", "2b", 0, 0.5, 0.833]], "relaxed_in": "r²SCAN", "starting_structure": "a calculated one from the Alexandria database"}, "ground_state": {"method": "r²SCAN", "program": "our DFT code", "energy_above_hull_meV_per_atom": 39, "magnetic_order": "none"}, "notes_on_the_results": {"notes": ["The remaining notes are on the crystal's structure and ground state.", "The crystal lies 39 meV per atom above another structure of this formula, one built by analogy with a form of Ca₂BeSi₃, in space group Fmmm."]}, "run_times": {"this_property": ["Our DFT code, r²SCAN single point with Bader charges (6 atoms, 768 k-points): 31 s on 4 vCPUs (AMD EPYC)."]}}